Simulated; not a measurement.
{"material": "amorphous Al₅₁Si₄₉ oxynitride with 37% N", "nominal_atomic_percent": {"Al": 20.63, "N": 22.04, "O": 37.52, "Si": 19.82}, "how_its_cells_were_made": "The learned potential PET-MAD-S 1.6 cooled 6 melts of about 99 atoms (starting temperature 3600 to 4400 K) at 79 to 96 K/ps, with its pressure corrected to DFT's, to 45% of their starting temperature, and then to 300 K in a few ps. VASP, in r²SCAN+rVV10 without spin, then relaxed each glass's atoms and volume at 0 K. Springs kept the hot anions from pairing. So fast a quench leaves more disorder than a real glass has, and the composition may really crystallise or unmix.", "cell": "Number 3 of 6. One cell's values scatter about the glass's.", "atoms_in_the_cell": {"Al": 22, "N": 22, "O": 38, "Si": 19}, "structure": {"method": "A learned potential's quench, last relaxed in r²SCAN+rVV10 by our DFT code.", "cubic_cell_side_angstrom": 10.594, "positions_angstrom": {"Al": [[6.5, 1.55, 8.73], [3.74, 0.15, 8.26], [4.05, 2.79, 10.09], [3.91, 7.38, 1.27], [5.24, 0.59, 6.02], [6.25, 1.46, 1.34], [9.48, 2.6, 8.3], [9.6, 9.96, 0.35], [6.8, 7.46, 7.09], [7.73, 9.43, 5.22], [8.34, 1.36, 6.4], [1.98, 5.05, 1.72], [0.33, 4.99, 7.8], [6.67, 6.28, 0.37], [10.11, 7.66, 3.86], [2.68, 7.86, 3.53], [4.08, 0.17, 2.93], [1.4, 8.56, 1.38], [0.64, 10.39, 7.2], [6.02, 2.26, 3.86], [8.58, 4.78, 2.66], [2.68, 9.59, 5.45]], "N": [[8.41, 6.77, 0.1], [9.09, 3.31, 9.99], [2.31, 6.81, 1.98], [6.82, 5.68, 6.47], [5.23, 10.57, 1.46], [4.24, 9.35, 9.34], [1.19, 8.55, 7.59], [2.42, 2.85, 5.99], [5.04, 6.9, 10.55], [9.31, 9.02, 9.36], [1.05, 10.38, 5.44], [6.13, 2.53, 10.31], [8.24, 4.46, 4.41], [9.33, 6.46, 2.75], [10.44, 0.92, 2.98], [9.28, 4.39, 7.16], [7.38, 1.72, 2.8], [9.56, 0.6, 7.65], [2.67, 1.26, 2.29], [0.89, 8.74, 3.18], [2.41, 3.94, 3.23], [7.77, 9.0, 6.95]], "O": [[0.84, 8.01, 10.45], [2.86, 7.0, 9.11], [3.95, 10.08, 6.53], [7.04, 0.52, 5.56], [1.55, 5.85, 6.93], [2.5, 7.73, 5.33], [3.28, 3.21, 8.61], [3.16, 9.09, 1.09], [9.41, 2.29, 5.45], [2.04, 0.9, 7.91], [5.93, 3.38, 5.16], [4.87, 0.98, 4.35], [6.91, 7.28, 2.01], [8.24, 6.75, 8.15], [9.45, 3.26, 2.05], [0.32, 4.3, 4.85], [9.06, 8.94, 1.65], [4.54, 7.53, 2.94], [6.62, 8.29, 4.51], [0.7, 3.23, 8.18], [7.06, 4.76, 9.12], [0.75, 2.19, 0.65], [7.68, 2.39, 7.71], [8.83, 0.9, 0.81], [0.57, 4.77, 0.73], [4.97, 2.67, 2.44], [3.71, 1.03, 10.07], [5.12, 1.26, 7.67], [3.39, 9.49, 3.86], [0.03, 6.44, 8.88], [5.26, 7.42, 7.82], [0.77, 10.27, 0.83], [5.99, 5.73, 3.91], [9.27, 9.39, 4.35], [10.48, 7.17, 5.47], [7.27, 4.64, 1.15], [3.26, 3.7, 0.86], [7.26, 0.07, 9.09]], "Si": [[2.18, 2.58, 7.61], [1.09, 1.02, 1.73], [7.45, 3.71, 10.34], [7.83, 5.19, 7.7], [4.16, 10.17, 0.22], [1.23, 7.32, 6.33], [9.43, 3.9, 5.43], [3.33, 2.84, 2.3], [1.37, 7.61, 9.01], [0.18, 10.14, 4.03], [8.59, 7.43, 1.63], [1.79, 3.64, 4.76], [6.04, 7.26, 3.43], [10.31, 3.43, 0.59], [8.42, 9.91, 8.24], [8.95, 1.55, 2.31], [9.21, 7.33, 9.37], [4.41, 7.66, 9.14], [6.7, 4.8, 5.06]]}}, "density": {"method": "The volume that VASP's r²SCAN+rVV10 gave after the learned potential's quench.", "known_error": "It was 4% from the measured density (root mean square) in 45 oxide glasses and dense films.", "g_per_cm3": 2.85}, "thermal_conductivity": {"method": "Calculated by the harmonic theory of Allen and Feldman, in r²SCAN+rVV10 without spin, by our plane-wave PAW DFT code. That relaxed the cell's atoms again at its volume, to 0.003 eV/Å, and found its force constants by perturbation theory, at 500 eV and Γ. They were interpolated to 4×4×4 wavevectors, with the long-ranged forces of the Born charges. A mode's diffusivity sums its couplings to the others by the heat flux, and we gave that sum's delta function a Gaussian's standard deviation of 1.6 meV, which is four spacings of the lower half of the modes. The modes have Bose–Einstein statistics, and the structure is frozen at every temperature. Anharmonicity, the long free paths of sound waves, any electrons' heat and a film's interfaces are left out.", "known_error": "It usually reads low, and it failed its check on films. For about 55 bulk oxide glasses at room temperature, it gave a median 0.8 of the measured value, and 0.65 to 1.1 for eight in ten. About a quarter of those were measured as diffusivities, which we multiplied by our own heat capacities. For 19 oxide and nitride films the median was 0.8 too, but that range was 0.5 to 1.6, and it predicted the changes between one laboratory's films no better than assuming none. In–Zn and In–Ga–Zn oxides read 0.45 to 0.75, and no oxide of Hf or Zr could be checked. Other temperatures are nearly unchecked, and the cold values can be much lower still, as Si₃N₄'s was at 100 K.", "cautions": ["Some of these results are doubtful; see the notes after them."], "at_300_k_w_per_m_k": 1.2, "along_x_y_and_z_at_300_k_w_per_m_k": [1.18, 1.05, 1.36], "by_temperature_w_per_m_k": {"100 K": 0.48, "150 K": 0.743, "200 K": 0.94, "250 K": 1.09, "300 K": 1.2, "400 K": 1.34, "500 K": 1.43, "600 K": 1.49}, "notes_on_the_results": {"cautions": ["In this cell, halving or doubling the Gaussian changes the value at 100 K by 11%."]}}, "dielectric_response": {"method": "Perturbation theory in r²SCAN+rVV10 by our DFT code, on a shifted 2×2×2 mesh, with the ions' part from the harmonic modes at Γ. One soft mode can dominate that part in a cell.", "known_error": "These weren't themselves checked against measurements. In 356 oxide cells both constants were a median 2% above those of a method in VASP, whose static constant erred by about 25% against measured oxides. That one was 1.6 to 1.8 times too high for five of nine films with much La or Zr, and only 0.4 to 0.6 of the four highest measured constants, those of Nb₂O₅, SrTa₂O₆, LaLuO₃ and a bismuth borate.", "electronic_dielectric_constant": 3.08, "static_dielectric_constant": 7.52, "mean_born_charges_e": {"Al": 2.73, "N": -2.16, "O": -1.89, "Si": 3.12}}, "run_times": ["r²SCAN+rVV10 relaxation, perturbation theory with a field and Allen–Feldman sums in our DFT code (101 atoms): 400 s on 16 vCPUs (AMD EPYC)."]}